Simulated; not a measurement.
{"formula": "LiMnAlO4", "space_group": "Imma", "property": "magnetic ground state among collinear orders", "method": {"name": "r²SCAN+U (U = 1.7 eV on Mn)", "program": "dft", "known_error": "On oxides and halides with a U in our tests, it told rightly whether a magnet has a net moment or is an antiferromagnet in 158 of 184, missed measured ordered moments by 0.3 μB on average, and gave an order to 10 of 11 that really have none. Its competing phases and elements may have used any of our builds. Put on one zero, their energies agreed within 0.13 meV per atom in nine of ten, but about one magnetic run in fifty ended in another state."}, "notes": ["The moments are spins alone, and a site's is that within a sphere whose radius is about 0.4 of its atom's shortest bond.", "In our tests on oxides, the gap in r²SCAN with a U missed measured ones by 0.5 eV on average, and was about as often too wide as too narrow."], "caution": "Some of these results are doubtful; see the notes after them.", "values": {"magnetic_order": "antiferromagnetic", "kind_of_order_is_decided_in_this_method": true, "net_moment_μB_per_formula_unit": 0.0, "site_moments_μB": {"Mn": [2.67, -2.67]}, "list_of_orders": [{"order": "the ground state's order (spins opposed in none of the Mn–Mn pairs at 2.86 Å, all at 4.92 Å, none at 5.65 Å and all at 5.69 Å)", "energy_meV_per_magnetic_atom": -2.2}, {"order": "spins opposed in none of the Mn–Mn pairs at 2.86 Å, half at 4.92 Å, all at 5.65 Å and half at 5.69 Å", "energy_meV_per_magnetic_atom": -1.2}, {"order": "parallel spins", "energy_meV_per_magnetic_atom": 0}, {"order": "spins opposed in half of the Mn–Mn pairs at 2.86 Å, half at 4.92 Å, all at 5.65 Å and half at 5.69 Å", "energy_meV_per_magnetic_atom": 5.7}, {"order": "spins opposed in all of the Mn–Mn pairs at 2.86 Å, none at 4.92 Å, none at 5.65 Å and all at 5.69 Å", "energy_meV_per_magnetic_atom": 17.8}]}, "structure": {"cell": {"a": 5.648, "b": 5.715, "c": 8.053}, "sites": [["Li", "4e", 0, 0.25, 0.6355], ["Mn", "4a", 0, 0, 0], ["Al", "4c", 0.25, 0.25, 0.25], ["O", "8h", 0, 0.0292, 0.2353], ["O", "8i", 0.2253, 0.25, 0.0117]], "relaxed_in": "r²SCAN+U (U = 1.7 eV on Mn)", "starting_structure": "a guess, made by putting other elements into another crystal's structure, and relaxing or resizing it with learned potentials"}, "ground_state": {"method": "r²SCAN+U", "program": "dft", "energy_above_hull_meV_per_atom": 0}, "notes_on_the_results": {"notes": ["By their coarse meshes of k-points, the list's energies can be several meV off.", "Learned potentials relaxed some other structures of this formula and put them higher, and DFT didn't calculate them, so one may still be lower.", "Spins are parallel out to 2.86 Å, and opposed in all of the Mn–Mn pairs at 4.92 Å and in none at 5.65 Å. The spins form alternating (001) layers, 4.0 Å apart.", "This is the lowest state found from nine collinear starts. The list's distances and energies, per Mn, are from rougher runs with fewer k-points, on the structure relaxed from parallel spins. With the full k-points, and relaxed only where that promised a gain, this state lies 2.2 meV per Mn below parallel spins. Relaxing this order promised next to no gain, so its structure is the one to which the parallel start relaxed. The list leaves out further states, from +6.0 up."]}}